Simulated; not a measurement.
{"material": "Na₀.₅Ag₀.₅TaO₃/LaGaO₃ on LaGaO₃(001)", "family": "junctions of perovskite oxides", "design": {"substrate": "LaGaO3", "face": "001", "first": "Na0.5Ag0.5TaO3", "second": "LaGaO3"}, "junction": "Na₀.₅Ag₀.₅TaO₃/LaGaO₃ on LaGaO₃(001)", "structure": "perovskite", "substrate": "LaGaO₃", "face": "(001)", "method": {"program": "dft", "version": "0.2.0 for most permittivities and relaxations of superlattices", "settings": "PAW at 520 eV. Each layer is relaxed in r²SCAN as a strained bulk crystal. Its band edges are those of a dielectric-dependent hybrid, which is PBE0 with its share of exact exchange set once to the inverse of the layer's electronic permittivity in r²SCAN. r²SCAN adds the shifts from a finer k-mesh and from spin–orbit coupling. The potentials at the atoms of an r²SCAN superlattice line up the two layers, whose middles are held while the interfaces relax, and the barriers are the mean of its two interfaces'."}, "check_against_measurements": {"summary": "The barrier for holes was compared with five measured junctions (Schafranek et al., 2011; Treske et al., 2015; Baniecki et al., 2017; Kim et al., 2019; Hoffmann et al., 2026), which are too few for a verdict. Two of the five are photoemission values that their authors think 0.3 and 0.4 eV too small, and two more junctions were left out since laboratories disagree. Its mean error was 0.58 eV in a value, more than the measured values' mean size of 0.34 eV, and 0.43 eV in a change between two junctions, which beats predicting no change (0.73 eV) only through one of the five. Two barriers calculated as 1.1 eV were measured as 0.16 and 0.30 eV, and one calculated as −0.54 eV as 0.15 eV. HSE06, which hadn't been chosen beforehand, did better on the same five, with 0.37 eV in a value and 0.16 eV in a change. The barrier for electrons did worse than predicting no change, with a mean error of 1.2 eV on six junctions, whose values were derived from valence offsets and gaps, or from tunnelling fits that their authors call underestimates (Kim et al., 2017 and 2019; Cho et al., 2021). Alloys and the gaps are unchecked.", "properties": {"barrier for holes": {"bar": "missed, with too few cases, an error in a change of 0.43 eV, against a bar of 0.35 and 0.73 for predicting no change, and an error in a value of 0.58 eV, against a bar of 0.17", "least_change_taken_as_resolved": "0.75 eV"}}, "failed": {"barrier for electrons": "an error in a change of 0.83 eV, against a bar of 0.13 and 0.27 for predicting no change"}}, "warnings": "An alloy is one small ordered cell, the interfaces are undoped, and the atoms don't vibrate. Whether a layer could be grown, or would relax its strain, separate or take another structure, is untested. Each bulk layer keeps a centre of inversion, so a ferroelectric is calculated unpolarised. The superlattice's free planes can polarise. In five junctions with a titanate, barring their moves in the plane changed the r²SCAN line-up by up to 0.05 eV. Relaxed in the DFT code's r²SCAN, eleven alloys' lattice constants lay from 0.1% below to 0.8% above the interpolated ones, so an alloy's strains can be out by that much. Two B cations in equal amounts are in rock-salt order, whose gap may be far from a random alloy's. The layers share an AO plane at one interface and a BO₂ plane at the other, and the barriers are the mean of the two. Those planes leave no charge even where the cations' valences differ, so any electron gas is left out.", "definitions": "The barrier for electrons is the second layer's conduction edge less the first's, and that for holes is the first's valence edge less the second's. Of the four methods, the last is the result, and the only one that the check against measurements speaks of. The substrate only sets the lattice in the plane. Strain is positive under tension, against a lattice that in an alloy is interpolated linearly between calculated ones.", "barriers_from_the_first_layer_into_the_second_eV": {"r²SCAN": {"electrons": 1.67, "holes": 0.398}, "HSE06": {"electrons": 1.658, "holes": 0.343}, "dielectric-dependent hybrid": {"electrons": 1.681, "holes": 0.538}, "that hybrid with spin–orbit coupling": {"electrons": 1.755, "holes": 0.617}}, "calculated_alignment": "straddling (type I)", "layers": [{"material": "Na₀.₅Ag₀.₅TaO₃", "is_an_ordered_model_of_an_alloy": true, "strains_along_the_cell_vectors_in_the_plane_percent": [-0.24, -0.24], "principal_strains_in_the_plane_percent": [-0.24, -0.24], "strain_along_the_growth_percent": 0.47, "mean_bonds_A": {"Ta–O": 1.984}, "mean_B_O_B_angles_degrees": {"in the plane": 158.7, "across the plane": 161.7}, "electronic_permittivity_r2scan": 5.35, "share_of_exact_exchange": 0.187, "orbitals_of_the_edges_r2scan": {"valence": {"O 2p": 0.423, "Ag 4d": 0.575}, "conduction": {"Ta 5d": 0.999}}, "gap_eV": {"r²SCAN": 2.335, "HSE06": 3.434, "dielectric-dependent hybrid": 3.603, "that hybrid with spin–orbit coupling": 3.45}, "structure_before_relaxing_A": {"symbols": ["O", "O", "O", "O", "O", "O", "O", "O", "O", "O", "O", "O", "Ta", "Ta", "Ta", "Ta", "Na", "Ag", "Na", "Ag"], "cell": [[5.509, 0.0, 0.0], [0.0, 5.509, 0.0], [0.0, 0.0, 7.821053]], "positions": [[1.239525, 1.514975, -0.195508], [3.994025, 1.239525, 0.195508], [1.514975, 4.269475, -0.195508], [4.269475, 3.994025, 0.195508], [0.275475, 0.0, 1.955263], [2.479025, 2.7545, 1.955263], [1.239525, 1.514975, 4.106035], [3.994025, 1.239525, 3.715018], [1.514975, 4.269475, 4.106035], [4.269475, 3.994025, 3.715018], [-0.275475, 0.0, 5.86579], [3.029975, 2.7545, 5.86579], [0.0, 0.0, 0.0], [2.7545, 2.7545, 0.0], [0.0, 0.0, 3.910526], [2.7545, 2.7545, 3.910526], [2.7545, 0.0, 1.955263], [0.0, 2.7545, 1.955263], [2.7545, 0.0, 5.86579], [0.0, 2.7545, 5.86579]]}, "structure_after_relaxing_A": {"symbols": ["O", "O", "O", "O", "O", "O", "O", "O", "O", "O", "O", "O", "Ta", "Ta", "Ta", "Ta", "Na", "Ag", "Na", "Ag"], "cell": [[5.509, 0.0, 0.0], [0.0, 5.509, 0.0], [0.0, 0.0, 7.84705]], "positions": [[1.197994, 1.556488, 7.526623], [3.901263, 1.14676, 0.000806], [1.607737, 4.36224, 7.846243], [4.311006, 3.952512, 0.320427], [0.195105, 0.249228, 1.961762], [2.504047, 2.560906, 1.961762], [1.197994, 1.556488, 4.243951], [3.901263, 1.14676, 3.922719], [1.607737, 4.36224, 3.924331], [4.311006, 3.952512, 3.603098], [5.313895, -0.249228, 5.885287], [3.004953, 2.948094, 5.885287], [0.0, -0.0, 0.0], [2.7545, 2.7545, 0.0], [0.0, -0.0, 3.923525], [2.7545, 2.7545, 3.923525], [2.775799, -0.021143, 1.961762], [0.038131, 2.71576, 1.961762], [2.733201, 0.021143, 5.885287], [-0.038131, 2.79324, 5.885287]]}}, {"material": "LaGaO₃", "is_an_ordered_model_of_an_alloy": false, "strains_along_the_cell_vectors_in_the_plane_percent": [0.0, 0.0], "principal_strains_in_the_plane_percent": [0.0, 0.0], "strain_along_the_growth_percent": -0.03, "mean_bonds_A": {"Ga–O": 1.98}, "mean_B_O_B_angles_degrees": {"in the plane": 159.9, "across the plane": 157.8}, "electronic_permittivity_r2scan": 4.63, "share_of_exact_exchange": 0.216, "orbitals_of_the_edges_r2scan": {"valence": {"O 2p": 0.931, "La 5p": 0.015, "La 5d": 0.041, "La 4f": 0.008}, "conduction": {"O 2s": 0.252, "O 2p": 0.09, "Ga 4s": 0.513, "La 5s": 0.013, "La 6s": 0.073, "La 5d": 0.049, "La 4f": 0.009}}, "gap_eV": {"r²SCAN": 4.402, "HSE06": 5.435, "dielectric-dependent hybrid": 5.822, "that hybrid with spin–orbit coupling": 5.822}, "structure_before_relaxing_A": {"symbols": ["O", "O", "O", "O", "O", "O", "O", "O", "O", "O", "O", "O", "Ga", "Ga", "Ga", "Ga", "La", "La", "La", "La"], "cell": [[5.509, 0.0, 0.0], [0.0, 5.509, 0.0], [0.0, 0.0, 7.79]], "positions": [[1.239525, 1.514975, -0.194773], [3.994025, 1.239525, 0.194773], [1.514975, 4.269475, -0.194773], [4.269475, 3.994025, 0.194773], [0.275418, 0.0, 1.9475], [2.479082, 2.7545, 1.9475], [1.239525, 1.514975, 4.089773], [3.994025, 1.239525, 3.700227], [1.514975, 4.269475, 4.089773], [4.269475, 3.994025, 3.700227], [-0.275418, 0.0, 5.8425], [3.029918, 2.7545, 5.8425], [0.0, 0.0, 0.0], [2.7545, 2.7545, 0.0], [0.0, 0.0, 3.895], [2.7545, 2.7545, 3.895], [2.7545, 0.0, 1.9475], [0.0, 2.7545, 1.9475], [2.7545, 0.0, 5.8425], [0.0, 2.7545, 5.8425]]}, "structure_after_relaxing_A": {"symbols": ["O", "O", "O", "O", "O", "O", "O", "O", "O", "O", "O", "O", "Ga", "Ga", "Ga", "Ga", "La", "La", "La", "La"], "cell": [[5.509, 0.0, 0.0], [0.0, 5.509, 0.0], [0.0, 0.0, 7.788001]], "positions": [[1.243878, 1.513764, 7.500747], [3.998378, 1.240736, 0.287254], [1.510622, 4.268264, 7.500747], [4.265122, 3.995236, 0.287254], [0.379071, 0.049131, 1.947], [2.375429, 2.803631, 1.947], [1.243878, 1.513764, 4.181254], [3.998378, 1.240736, 3.606747], [1.510622, 4.268264, 4.181254], [4.265122, 3.995236, 3.606747], [5.129929, -0.049131, 5.841001], [3.133571, 2.705369, 5.841001], [0.0, 0.0, 0.0], [2.7545, 2.7545, 0.0], [0.0, 0.0, 3.894], [2.7545, 2.7545, 3.894], [2.785178, -0.117727, 1.947], [-0.030678, 2.636773, 1.947], [2.723822, 0.117727, 5.841001], [0.030678, 2.872227, 5.841001]]}}], "superlattice": {"thicknesses_A": {"LaGaO₃": 21.4, "Na₀.₅Ag₀.₅TaO₃": 25.5}, "atoms_held": [1, 3, 6, 8, 11, 14, 17, 20, 23, 26, 29, 31, 34, 36, 39, 42, 45, 48, 51, 53, 56, 59, 63, 66, 70, 73, 76, 79, 82, 85, 89, 92, 95, 98, 102, 105, 108, 111, 115, 118], "structure_before_relaxing_A": {"symbols": ["O", "O", "O", "O", "O", "O", "O", "O", "O", "O", "O", "O", "O", "O", "O", "O", "O", "O", "O", "O", "O", "O", "O", "O", "O", "O", "O", "O", "O", "O", "O", "O", "O", "Ga", "Ga", "Ga", "Ga", "Ga", "Ga", "Ga", "Ga", "Ga", "Ga", "Ga", "La", "La", "La", "La", "La", "La", "La", "La", "La", "La", "La", "O", "O", "O", "O", "O", "O", "O", "O", "O", "O", "O", "O", "O", "O", "O", "O", "O", "O", "O", "O", "O", "O", "O", "O", "O", "O", "O", "O", "O", "O", "O", "O", "O", "O", "O", "O", "O", "O", "O", "Ta", "Ta", "Ta", "Ta", "Ta", "Ta", "Ta", "Ta", "Ta", "Ta", "Ta", "Ta", "Ta", "Na", "Na", "Na", "Ag", "Ag", "Ag", "Na", "Na", "Na", "Na", "Ag", "Ag", "Ag"], "cell": [[5.509, 0.0, 0.0], [0.0, 5.509, 0.0], [0.0, 0.0, 46.919915]], "positions": [[1.243878, 1.513764, 46.632661], [1.243878, 1.513764, 7.500747], [1.243878, 1.513764, 15.288748], [3.998378, 1.240736, 8.075255], [3.998378, 1.240736, 15.863256], [1.510622, 4.268264, 46.632661], [1.510622, 4.268264, 7.500747], [1.510622, 4.268264, 15.288748], [4.265122, 3.995236, 8.075255], [4.265122, 3.995236, 15.863256], [0.379071, 0.049131, 1.947], [0.379071, 0.049131, 9.735001], [0.379071, 0.049131, 17.523002], [2.375429, 2.803631, 1.947], [2.375429, 2.803631, 9.735001], [2.375429, 2.803631, 17.523002], [1.243878, 1.513764, 4.181254], [1.243878, 1.513764, 11.969255], [1.243878, 1.513764, 19.757256], [3.998378, 1.240736, 3.606747], [3.998378, 1.240736, 11.394748], [3.998378, 1.240736, 19.182749], [1.510622, 4.268264, 4.181254], [1.510622, 4.268264, 11.969255], [1.510622, 4.268264, 19.757256], [4.265122, 3.995236, 3.606747], [4.265122, 3.995236, 11.394748], [4.265122, 3.995236, 19.182749], [5.129929, 5.459869, 5.841001], [5.129929, 5.459869, 13.629002], [3.133571, 2.705369, 5.841001], [3.133571, 2.705369, 13.629002], [3.133571, 2.705369, 21.417003], [0.0, 0.0, 0.0], [0.0, 0.0, 7.788001], [0.0, 0.0, 15.576002], [2.7545, 2.7545, 7.788001], [2.7545, 2.7545, 15.576002], [0.0, 0.0, 3.894], [0.0, 0.0, 11.682001], [0.0, 0.0, 19.470002], [2.7545, 2.7545, 3.894], [2.7545, 2.7545, 11.682001], [2.7545, 2.7545, 19.470002], [2.785178, 5.391273, 1.947], [2.785178, 5.391273, 9.735001], [2.785178, 5.391273, 17.523002], [5.478322, 2.636773, 1.947], [5.478322, 2.636773, 9.735001], [5.478322, 2.636773, 17.523002], [2.723822, 0.117727, 5.841001], [2.723822, 0.117727, 13.629002], [0.030678, 2.872227, 5.841001], [0.030678, 2.872227, 13.629002], [0.030678, 2.872227, 21.417003], [1.197994, 1.556488, 23.058339], [1.197994, 1.556488, 30.905389], [1.197994, 1.556488, 38.752439], [3.901263, 1.14676, 23.379572], [3.901263, 1.14676, 31.226622], [3.901263, 1.14676, 39.073672], [3.901263, 1.14676, 0.000806], [1.607737, 4.36224, 23.377959], [1.607737, 4.36224, 31.225009], [1.607737, 4.36224, 39.072059], [4.311006, 3.952512, 23.699193], [4.311006, 3.952512, 31.546243], [4.311006, 3.952512, 39.393293], [4.311006, 3.952512, 0.320427], [0.195105, 0.249228, 25.340528], [0.195105, 0.249228, 33.187578], [0.195105, 0.249228, 41.034628], [2.504047, 2.560906, 25.340528], [2.504047, 2.560906, 33.187578], [2.504047, 2.560906, 41.034628], [1.197994, 1.556488, 27.622717], [1.197994, 1.556488, 35.469767], [1.197994, 1.556488, 43.316817], [3.901263, 1.14676, 27.301485], [3.901263, 1.14676, 35.148535], [3.901263, 1.14676, 42.995585], [1.607737, 4.36224, 27.303097], [1.607737, 4.36224, 35.150147], [1.607737, 4.36224, 42.997197], [4.311006, 3.952512, 26.981864], [4.311006, 3.952512, 34.828914], [4.311006, 3.952512, 42.675964], [5.313895, 5.259772, 21.417003], [5.313895, 5.259772, 29.264053], [5.313895, 5.259772, 37.111103], [5.313895, 5.259772, 44.958153], [3.004953, 2.948094, 29.264053], [3.004953, 2.948094, 37.111103], [3.004953, 2.948094, 44.958153], [0.0, 0.0, 23.378766], [0.0, 0.0, 31.225816], [0.0, 0.0, 39.072866], [2.7545, 2.7545, 23.378766], [2.7545, 2.7545, 31.225816], [2.7545, 2.7545, 39.072866], [2.7545, 2.7545, 0.0], [0.0, 0.0, 27.302291], [0.0, 0.0, 35.149341], [0.0, 0.0, 42.996391], [2.7545, 2.7545, 27.302291], [2.7545, 2.7545, 35.149341], [2.7545, 2.7545, 42.996391], [2.775799, 5.487857, 25.340528], [2.775799, 5.487857, 33.187578], [2.775799, 5.487857, 41.034628], [0.038131, 2.71576, 25.340528], [0.038131, 2.71576, 33.187578], [0.038131, 2.71576, 41.034628], [2.733201, 0.021143, 21.417003], [2.733201, 0.021143, 29.264053], [2.733201, 0.021143, 37.111103], [2.733201, 0.021143, 44.958153], [5.470869, 2.79324, 29.264053], [5.470869, 2.79324, 37.111103], [5.470869, 2.79324, 44.958153]]}, "structure_after_relaxing_A": {"symbols": ["O", "O", "O", "O", "O", "O", "O", "O", "O", "O", "O", "O", "O", "O", "O", "O", "O", "O", "O", "O", "O", "O", "O", "O", "O", "O", "O", "O", "O", "O", "O", "O", "O", "Ga", "Ga", "Ga", "Ga", "Ga", "Ga", "Ga", "Ga", "Ga", "Ga", "Ga", "La", "La", "La", "La", "La", "La", "La", "La", "La", "La", "La", "O", "O", "O", "O", "O", "O", "O", "O", "O", "O", "O", "O", "O", "O", "O", "O", "O", "O", "O", "O", "O", "O", "O", "O", "O", "O", "O", "O", "O", "O", "O", "O", "O", "O", "O", "O", "O", "O", "O", "Ta", "Ta", "Ta", "Ta", "Ta", "Ta", "Ta", "Ta", "Ta", "Ta", "Ta", "Ta", "Ta", "Na", "Na", "Na", "Ag", "Ag", "Ag", "Na", "Na", "Na", "Na", "Ag", "Ag", "Ag"], "cell": [[5.509, 0.0, 0.0], [0.0, 5.509, 0.0], [0.0, 0.0, 46.919915]], "positions": [[1.273932, 1.495051, 46.72438], [1.243878, 1.513764, 7.500747], [1.23132, 1.525543, 15.288183], [3.998378, 1.240736, 8.075255], [3.986122, 1.225742, 15.862955], [1.529053, 4.278974, 46.827471], [1.510622, 4.268264, 7.500747], [1.514676, 4.271349, 15.28165], [4.265122, 3.995236, 8.075255], [4.270364, 3.9907, 15.846521], [0.355857, 0.08916, 1.961002], [0.379071, 0.049131, 9.735001], [0.376949, 0.020767, 17.505515], [2.41241, 2.739049, 1.956274], [2.375429, 2.803631, 9.735001], [2.403369, 2.800001, 17.506558], [1.256902, 1.511413, 4.195398], [1.243878, 1.513764, 11.969255], [1.274757, 1.469028, 19.672285], [4.009406, 1.261651, 3.643969], [3.998378, 1.240736, 11.394748], [4.101076, 1.327917, 19.187937], [1.507018, 4.26273, 4.157494], [1.510622, 4.268264, 11.969255], [1.428869, 4.169028, 19.714776], [4.25175, 4.008116, 3.614722], [4.265122, 3.995236, 11.394748], [4.237192, 4.018156, 19.204105], [5.135149, 5.452719, 5.842529], [5.129929, 5.459869, 13.629002], [3.132145, 2.71929, 5.852094], [3.133571, 2.705369, 13.629002], [3.071712, 2.676339, 21.461827], [-0.010986, -0.018319, -0.059731], [0.0, 0.0, 7.788001], [-0.001391, -0.000579, 15.573107], [2.7545, 2.7545, 7.788001], [2.760594, 2.758516, 15.573061], [-0.004359, 0.006055, 3.896151], [0.0, 0.0, 11.682001], [0.020569, -0.006865, 19.451916], [2.761975, 2.7595, 3.919273], [2.7545, 2.7545, 11.682001], [2.746432, 2.732446, 19.450368], [2.76194, 5.431482, 1.978644], [2.785178, 5.391273, 9.735001], [2.791715, 5.411323, 17.573338], [5.490244, 2.646839, 1.977059], [5.478322, 2.636773, 9.735001], [5.499536, 2.65628, 17.486159], [2.725898, 0.114158, 5.850727], [2.723822, 0.117727, 13.629002], [0.029604, 2.870995, 5.851491], [0.030678, 2.872227, 13.629002], [0.014501, 2.827195, 21.165508], [1.123361, 1.568208, 23.083284], [1.197994, 1.556488, 30.905389], [1.196984, 1.554755, 38.745418], [3.846127, 1.083604, 23.602277], [3.901263, 1.14676, 31.226622], [3.900444, 1.151795, 39.100716], [4.037397, 1.295739, 0.309639], [1.527504, 4.269876, 23.130576], [1.607737, 4.36224, 31.225009], [1.610889, 4.360826, 39.038788], [4.357147, 3.845417, 23.580557], [4.311006, 3.952512, 31.546243], [4.301862, 3.948539, 39.396655], [4.2079, 4.045493, 0.40176], [0.302732, 0.125354, 25.338514], [0.195105, 0.249228, 33.187578], [0.237776, 0.204022, 41.041217], [2.443931, 2.731256, 25.345126], [2.504047, 2.560906, 33.187578], [2.440503, 2.597499, 41.015263], [1.205278, 1.567286, 27.598839], [1.197994, 1.556488, 35.469767], [1.195394, 1.535543, 43.331561], [3.91979, 1.168715, 27.210396], [3.901263, 1.14676, 35.148535], [3.88068, 1.134406, 42.881301], [1.627894, 4.383166, 27.410251], [1.607737, 4.36224, 35.150147], [1.578955, 4.323446, 43.092175], [4.319275, 3.961632, 26.990859], [4.311006, 3.952512, 34.828914], [4.283141, 3.940488, 42.672593], [5.155125, 5.453456, 21.459844], [5.282098, 5.289241, 29.259556], [5.313895, 5.259772, 37.111103], [5.186679, 5.336635, 44.962912], [3.030739, 2.910788, 29.264155], [3.004953, 2.948094, 37.111103], [3.107356, 2.813425, 44.925926], [-0.04015, 0.001116, 23.366145], [0.0, 0.0, 31.225816], [0.002285, -0.009591, 39.113582], [2.751008, 2.726719, 23.374504], [2.7545, 2.7545, 31.225816], [2.744978, 2.750772, 39.040891], [2.734925, 2.759288, -0.130572], [0.009279, -0.005324, 27.299701], [0.0, 0.0, 35.149341], [-0.034531, -0.013336, 43.078574], [2.751851, 2.768537, 27.310228], [2.7545, 2.7545, 35.149341], [2.735536, 2.734631, 42.918161], [2.741743, 5.437439, 25.413084], [2.775799, 5.487857, 33.187578], [2.753438, 5.459119, 41.023057], [0.011859, 2.675621, 25.37401], [0.038131, 2.71576, 33.187578], [-0.008811, 2.674554, 41.036883], [2.728253, 0.070885, 21.186], [2.749397, 0.039581, 29.282386], [2.733201, 0.021143, 37.111103], [2.704225, 0.031188, 44.912671], [5.482396, 2.801047, 29.270836], [5.470869, 2.79324, 37.111103], [5.530614, 2.80395, 45.008882]]}}, "run_times": ["r²SCAN relaxation of a strained layer in the DFT code, 2 runs (20 atoms): 23 to 73 s each on 16 vCPUs (AMD EPYC, Intel Xeon).", "r²SCAN bands and permittivity of a strained layer in the DFT code (20 atoms): 105 s on 16 vCPUs (Intel Xeon).", "r²SCAN, HSE06, dielectric-dependent hybrid and spin–orbit levels of a strained layer in the DFT code, 2 runs (20 atoms): 123 to 199 s each on 16 vCPUs (AMD EPYC, Intel Xeon).", "r²SCAN relaxation of a strained layer in the DFT code, 2 runs (20 atoms): 37 s each on 16 vCPUs (AMD EPYC).", "r²SCAN bands and permittivity of a strained layer in the DFT code (20 atoms): 237 s on 16 vCPUs (AMD EPYC).", "r²SCAN relaxation of the superlattice (120 atoms): 324 s on 16 vCPUs (Intel Xeon)."]}